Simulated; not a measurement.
{"formula": "ZrIr", "space_group": "Pm-3m", "property": "relaxed structure and ground state", "method": {"name": "vdW-DF3-opt2", "program": "VASP 6.6.1", "in_general": "The crystal is relaxed with density functional theory in VASP, a plane-wave PAW code, using vdW-DF3-opt2, a nonlocal van der Waals functional, with spin. DFT starts from a learned potential's guess (PET-MAD or PET-OMat) where that lies near the starting structure, and from the starting structure too where the guess goes far. A few collinear magnetic orders are tried wherever a moment survives, and the relaxation keeps the starting symmetry unless such an order lowers it. All this is at 0 K, for perfectly ordered crystals, without zero-point energy, spin–orbit coupling or a Hubbard U. VASP gives the energies, forces and stresses, and our own optimiser moves the atoms and the cell, with the stress corrected for the finite cutoff."}, "values": {"volume_Å3_per_atom": 17.73, "density_g_per_cm3": 13.27, "formation_energy_eV_per_atom": -0.81, "band_gap_eV": 0.0, "magnetic_order": "none"}, "structure": {"cell": {"a": 3.285}, "sites": [["Zr", "1a", 0, 0, 0], ["Ir", "1b", 0.5, 0.5, 0.5]], "relaxed_in": "vdW-DF3-opt2", "starting_structure": "a calculated one from the Materials Project", "before_relaxation": {"space_group": "Pm-3m", "cell": {"a": 3.317}, "sites": [["Zr", "1a", 0, 0, 0], ["Ir", "1b", 0.5, 0.5, 0.5]]}}, "notes_on_the_results": {"notes": ["Relaxed ZrIr: space group Pm-3m, 2 atoms in the primitive cell, 17.73 Å³ per atom, 13.27 g/cm³", "Neighbours: Zr has 8 Ir at 2.85 Å and 6 Zr at 3.29 Å. Ir has 8 Zr at 2.85 Å and 6 Ir at 3.29 Å.", "Formation energy: −0.810 eV per atom, from hcp Zr (space group P6_3/mmc) and fcc Ir (space group Fm-3m).", "Magnetism: no moments. No lower state came from starting with parallel or opposed spins.", "Band gap (vdW-DF3-opt2): none, so it is a metal. The density of states at the Fermi level, averaged over about 0.1 eV, is 0.92 per eV per atom."]}, "run_times": {"this_calculation": ["The learned potential PET-MAD, first guess at the structure, which DFT may not use (2 atoms): 11 s on 4 vCPUs (Intel Xeon).", "VASP, vdW-DF3-opt2 single point, 7 runs (light settings): from 13 s (2 atoms, 1,024 k-points) to 82 s (4 atoms, 512 k-points, spin-polarised) on 16 vCPUs, summing to 4.0 min.", "The learned potential PET-OMat, finite-difference Hessian to precondition DFT's relaxation, 2 runs (2 atoms): 10 to 11 s each on 4 vCPUs (AMD EPYC).", "VASP, vdW-DF3-opt2 relaxation, 2 runs (2 atoms, 3 steps): 32 s (1,372 k-points) and 49 s (3,456 k-points) on 16 vCPUs.", "VASP, vdW-DF3-opt2 single point with band energies (2 atoms, 1,372 k-points, bands at 118 k-points): 29 s on 16 vCPUs (Intel Xeon).", "Together these used 95 vCPU-minutes."]}}